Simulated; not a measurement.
{"formula": "CaZn2As2", "space_group": "P-3m1", "property": "point defect", "of": {"defect": "Zn on Ca's site"}, "method": {"name": "r²SCAN supercell at one k-point, searched from several starting structures in PBEsol, corrected for its size, and set against HSE06's band edges", "program": "VASP 6.6.1, with our DFT code for the band edges and the permittivity, and pydefect 0.10.1 for the correction", "known_error": "This sort of defect wasn't checked systematically, but donors' levels deeper than 0.1 eV were 0.4 eV from measured ones on average, and anion vacancies' 0.6 eV; formation energies were 0.5 eV off for Schottky and Frenkel pairs, nearly all in halides, and a like calculation of neutral oxygen vacancies was 0.8 eV off."}, "notes": ["Charges from +2 to −2 were calculated, in a supercell of 50 atoms whose images lie 10.0 Å apart. There, at one mean-value k-point, away from Γ, VASP relaxed 19 defect structures with PBEsol, and then, with r²SCAN, the best at each charge that the defect held. A relaxation stops, often at its first step in the second functional, once it is predicted to gain under 4 meV more in the first or 8 meV in the second, and that gain is counted. One that runs out of steps may have up to 50 meV left. The size correction (after Kumagai and Oba) uses a static permittivity of 18 to 21 by axis.", "An electron that might trap itself beside it wasn't sought. Only the nearest neighbours are listed, so longer bonds may be left out."], "caution": "Some of these results are doubtful; see the notes after them.", "values": {"host_band_gap_eV": 1.28, "stable_charges": [0, -1], "transition_levels": [{"charges": "0/-1", "above_valence_band_eV": 0.88, "below_conduction_band_eV": 0.4}], "formation_energy_with_fermi_level_at_valence_band_top_eV": {"0": 0.57, "-1": 1.46}, "formation_energy_with_fermi_level_in_mid_gap_eV": 0.57, "growth_for_these_energies": {"favours_the_defect": "most", "chemical_potentials_from_elements_at_0_K_eV": {"Zn": 0.0, "Ca": -2.92}, "in_equilibrium_with": ["solid Zn₃As₂ from the Materials Project"]}, "opposite_growth": {"chemical_potentials_from_elements_at_0_K_eV": {"Zn": -0.07, "Ca": -1.85}, "in_equilibrium_with": ["solid Ca₂ZnAs₂ (structure by analogy)"], "adds_to_formation_energy_eV": 1.14}, "unpaired_electrons": {"0": 0, "-1": 1}, "capture_of_a_carrier": {"charge_before": -1, "captures": "hole", "zero_phonon_line_eV": 0.88, "relaxation_energy_eV": 0.34, "mean_phonon_energy_meV": 8, "huang_rhys_factor": 41.7, "classical_barrier_to_nonradiative_capture_eV": 0.22, "emission_peak_if_radiative_eV": 0.54, "emission_width_at_300_K_eV": 0.31}}, "structure": {"cell": {"a": 4.146, "c": 6.99}, "sites": [["Ca", "1a", 0, 0, 0], ["Zn", "2d", "1/3", "2/3", 0.3691], ["As", "2d", "1/3", "2/3", 0.7404]], "relaxed_in": "r²SCAN", "starting_structure": "a measured one from the Crystallography Open Database"}, "ground_state": {"method": "r²SCAN", "program": "our DFT code", "energy_above_hull_meV_per_atom": 0, "magnetic_order": "none"}, "notes_on_the_results": {"notes": ["Aligned by the mean electrostatic potential, HSE06's valence-band top lies 0.18 eV below r²SCAN's, and its conduction-band bottom 0.24 eV above r²SCAN's, whose gap is 0.87 eV with the supercell's settings. Unless it is said below, a deep level stays put while those edges move, so its depth changes by that edge's shift.", "At a charge of 0, it has 3 As at 2.46 to 2.52 Å and 3 Zn at 2.77 to 3.61 Å, where Ca had 6 As at 3.00 Å and 6 Zn at 3.52 Å (of which 3 Zn are now 3.82 to 4.47 Å away and 3 As are now 3.68 to 3.87 Å away), and lies 1.1 Å off the site. At a charge of −1, with one unpaired electron and 41% of the atoms' spin on one Zn, it has 6 As at 2.90 to 2.95 Å and 6 Zn at 3.49 to 3.53 Å, where Ca had 6 As at 3.00 Å and 6 Zn at 3.52 Å.", "At a charge of −1 the defect can capture a hole from the valence-band top, which frees 0.88 eV. The atoms then move, by 9.9 amu^½ Å in mass-weighted distance, and give 0.34 eV to phonons, so the emission peaks at 0.54 eV. Of that relaxation, 0.06 eV is the correction for the cell's size, mostly for the ions' polarisation beyond it. The motion and its forces are only those within the cell. By the forces that set off that motion, the phonons' mean energy is 8 meV, and so the Huang–Rhys factor is 42. That makes the band 0.12 eV wide at half its height in the cold, and 0.31 eV at 300 K. The two states' parabolas cross 0.22 eV up, which is the classical barrier to capture without light. Any error in HSE06's gap passes into these energies. Stiff modes rule the phonons' mean energy, so the Huang–Rhys factor is a lower bound. In our tests in GaN, this method's emission peaks were 0.15 to 0.9 eV too low.", "These numbers aren't settled, and are only for information. With the Fermi level at the valence-band top, the formation energy came out at 2.96 eV at a charge of −2.", "The remaining notes are on the crystal's structure and ground state.", "At its size, the gap in r²SCAN is typically 20 to 40% too narrow, by our tests, and can be under half the real one."]}, "run_times": {"this_property": ["Our DFT code, r²SCAN single point (5 atoms, 144 k-points): 6 s on 4 vCPUs (AMD EPYC).", "Our DFT code, HSE06 single point with band energies (5 atoms, 196 k-points, bands at 1 k-point): 22 s on 16 vCPUs (AMD EPYC).", "Our DFT code, r²SCAN single point with band energies (5 atoms, 240 k-points, bands at 4 k-points): 5 s on 4 vCPUs (AMD EPYC).", "Our DFT code, r²SCAN DFPT Γ-point phonons, permittivity and Born charges with their ground state (5 atoms, 243 k-points, 1,125-point k-mesh for the density and further k-points of its own for the field's response): 39 s on 16 vCPUs (AMD EPYC).", "pydefect, finite-size charge corrections, 19 runs: 2 to 4 s each on 4 vCPUs (AMD EPYC), summing to 45 s.", "Its runs, timed or not, include those on the perfect crystal, and any on an element, but not those behind its hull of competing phases."]}}